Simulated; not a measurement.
{"formula": "PuMg2Sb2", "space_group": "P-3m1", "property": "band gap", "method": {"name": "HSE06, without phonons or spin–orbit coupling", "program": "dft"}, "notes": ["The run keeps the crystal's symmetry, so it could miss a gap that needs orbitals or charges to order.", "HSE06 exaggerates a metal's splitting of the spins, and can make a half-metal of one that really has no such gap, or no moments.", "The remaining notes are on the crystal's structure and ground state.", "A partly filled 5f shell has several states in r²SCAN, and a calculation can end in one that is up to 0.1 eV per atom above the lowest, with another gap and another ranking of the magnetic orders. In our tests, r²SCAN's volumes for metals with moments on plutonium ran from 6% too small to 10% too large.", "The ground state's moments on plutonium are the spins alone, without the orbital moments that spin–orbit coupling brings. The real moments on plutonium, and their order, may be quite different, and in many such metals they vanish.", "DFT can miss strong correlation in the 5f bands of plutonium, so the real states at the Fermi level may be quite different.", "r²SCAN+rVV10 can give a metal moments that are too large, or that the real one lacks, and can choose the wrong order."], "caution": "Some of these results are doubtful; see the notes after them.", "structure": {"cell": {"a": 4.654, "c": 7.452}, "sites": [["Pu", "1a", 0, 0, 0], ["Mg", "2d", "1/3", "2/3", 0.3645], ["Sb", "2d", "1/3", "2/3", 0.7546]], "relaxed_in": "r²SCAN+rVV10", "starting_structure": "a calculated one from the Open Quantum Materials Database"}, "values": {"band_gap_eV": 0.0, "gap_of_one_spin_eV": 1.27}, "ground_state": {"method": "r²SCAN+rVV10", "program": "dft", "energy_above_hull_meV_per_atom": 0, "band_gap_eV": 0.0, "band_gap_with_spin_orbit_eV": 0.0, "magnetic_order": "ferromagnetic"}, "notes_on_the_results": {"notes": ["It is a half-metal in HSE06: the minority spin has a gap of 1.27 eV, with the Fermi level about 1.0 eV above the gap's lower edge.", "In r²SCAN+rVV10 it isn't a half-metal."], "on_the_method": {"known_error": "In our tests HSE06 and r²SCAN disagreed on which magnets are half-metals, as on Co₂MnSi and Co₂FeSi, and we have no test of one spin's gap against measurement."}}, "run_times": {"this_property": ["HSE06 single point with band energies, 2 runs (5 atoms, 144 k-points, bands at 7 k-points, spin-polarised): 2.1 to 3.5 min each on 16 vCPUs (Intel Xeon).", "PBEsol+U single point, 4 runs (5 atoms, 36 k-points, spin-polarised): 6 to 16 s each on 4 vCPUs (Intel Xeon), summing to 38 s.", "PBEsol+U search for the lowest filling of the orbitals (5 atoms, 36 k-points, spin-polarised, light settings): 8 s on 4 vCPUs (Intel Xeon).", "Together these used 93 vCPU-minutes."]}}